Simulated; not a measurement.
{"step": "Al(Me-amd)(CH3)* → Al(CH3)* + Me-amd*", "abbreviations": {"Me-amd": "N,N'-dimethylacetamidinate, C4H9N2"}, "face": "RuAl(100)", "about": "Part of a network of reactions for the thermal atomic layer deposition of RuAl on itself. The slab was cut from the crystal at rev-vdW-DF2's lattice (a = 2.993 Å), and is 8.8 Å thick, with its lowest 57% of atoms held and Al outermost. In rev-vdW-DF2 it had the lowest surface energy of 8 endings of 5 low-index faces that aren't polar, each in its smallest cell, at chemical potentials midway between those of the film's equilibria with its two neighbouring solids. In rev-vdW-DF2's tests of this slab with Cl, CO and an adatom, a finer k-mesh than the energies' moved an energy of adsorption by up to 0.02 eV (0.9%), a wider cell (where the site was the same) by 0.02 eV (0.9%), and more held layers by 0.02 eV (1.2%), where the percentages are of those energies' mean size.", "method": "Plane-wave PAW DFT in our DFT code. rev-vdW-DF2 made the structures and vibrations, from starts that learned potentials proposed, and r²SCAN+rVV10, optB88-vdW and RPBE are single points on those structures. optB88-vdW is close kin to rev-vdW-DF2, so their agreement shows little, and RPBE has no dispersion, so it binds large fragments too weakly. A star marks what is adsorbed. Each fragment is alone in its cell on a clean face, where a film that grows is crowded and rough. Energies are electronic, with no zero-point energy unless they say so. The slab is Al48Ru36, with its lowest 48 atoms held, in a cell of 1.07 nm² by 27.5 Å, with a dipole correction. Its k-mesh is 2×2 shifted for structures and 3×3 for energies, which are extrapolated from a Gaussian smearing of 0.2 eV. Each energy had a search for lower electronic states. rev-vdW-DF2's also tested for a magnet, and the other methods have spin only where it found one. Wavenumbers are with the slab held still, so by the reduced mass the stretch of a bond to one of its atoms is too low, by up to about half where that atom is much the lighter. Reactants and products are each at their lowest found, and apart, from runs that aren't among those timed here. Atoms count as bonded within 1.22 times the sum of their covalent radii plus 0.1 Å, and hollows of different stacking aren't told apart.", "search": "The learned potential PET-MAD began 32 scans, and refined the lowest, which it also tried at 24 other places. Another learned potential climbed from 32 copies of the lowest tops. DFT tried 3 of the lowest paths, and a lower one may exist. Moves between sites and conformers are taken to be faster than the step. One calculator jumped between all these structures, which is the likely cause of any warning on its trajectory's energy.", "known_errors": ["Against 15 barriers of small molecules on Ru, Rh, Ir and NiAl, derived from measurements (three are those of functionals that match molecular beams, one of them RPBE), the mean absolute error was 0.41 eV (46% of the mean size) in rev-vdW-DF2, 0.50 (55%) in r²SCAN+rVV10, 0.35 (39%) in optB88-vdW and 0.16 (18%) in RPBE. On average rev-vdW-DF2 put the 7 from the gas 0.56 eV (77%) too low, the 5 splittings on the surface 0.29 eV (31%) too low and the 3 recombinations 0.28 eV (22%) too high. In rev-vdW-DF2, 29 differences between them of over 0.2 eV (0.87 on average) were 58% off, and 86% had the right sign. So rev-vdW-DF2 missed our pass mark (0.2 eV and 25%, with differences under 50% off and 85% right in sign). RPBE met it. Trends between faces are barely tested. No measured case had a halogen, a precursor or a large ligand, or was on Mo or a silicide.", "In all 26 whole reactions that were checked against tabulated enthalpies (of metal halides, carbonyls and RuO₄), all four methods put the way from the gaseous precursor to the film too far uphill, by a mean 1.6 to 1.9 eV a molecule (47% to 57% of the mean size). Their spread doesn't show this error, and how it's shared among the steps is unknown.", "A random 162 steps were searched again on PET-MAD alone, about three times as hard and from another seed. In rev-vdW-DF2 its top was over 0.1 eV lower (about 14% of a typical barrier) in 24, and that much higher in 11. Only 10 of the lower ones were converged saddles that lead to the products, and those were at most 0.5 eV lower.", "As a test of the program alone, VASP made r²SCAN+rVV10 single points on the same structures for 1099 steps of smaller fragments without spin. Its barriers differed from our DFT code's by a mean 0.004 eV (0.6% of their mean size), and by at most 0.03."], "outcome": "The top is a saddle that was converged on DFT's forces, with a negative curvature along its mode. DFT relaxations from its two sides gave the structures before and after it. Those could stop at 0.05 eV/Å, so either may be a shelf and no true minimum.", "top_above_the_reactants_eV": {"rev-vdW-DF2": 0.66, "r²SCAN+rVV10": 0.72, "optB88-vdW": 0.72, "RPBE": 0.45, "range": "0.27 eV, 42% of their mean size (0.06 eV without RPBE)"}, "reaction_energy_eV": {"rev-vdW-DF2": 0.42, "r²SCAN+rVV10": 0.38, "optB88-vdW": 0.56, "RPBE": 0.09, "range": "0.47 eV, 130% of their mean size (0.18 eV without RPBE)", "signs": "agree"}, "rates": {"about": "By transition-state theory, at kT/h over the highest in free energy of the top and the two sides, with no tunnelling, diffusion or count of equivalent paths. Where two fragments meet, a constant is per site, and is to be multiplied by both coverages. The adsorbate's atoms vibrate harmonically on a rigid slab, with imaginary modes and those under 50 cm⁻¹ raised to that, which understates the entropy of what is loosely bound.", "°C": [200, 300, 400], "forward": {"rev-vdW-DF2_zero_point_change_to_the_top_eV": 0.01, "rev-vdW-DF2_prefactor_over_the_top_at_300_°C_per_s": "9.9e+13", "log10_rate_constant_per_s": {"rev-vdW-DF2": [6.8, 8.1, 9.1], "r²SCAN+rVV10": [6.2, 7.6, 8.6], "optB88-vdW": [6.2, 7.6, 8.6], "RPBE": [9.1, 10.0, 10.6], "range": [2.9, 2.4, 2.0], "range_without_RPBE": [0.6, 0.5, 0.5]}}, "backward": {"rev-vdW-DF2_zero_point_change_to_the_top_eV": 0.0, "rev-vdW-DF2_prefactor_over_the_top_at_300_°C_per_s": "4.7e+12", "log10_rate_constant_per_s": {"rev-vdW-DF2": [10.2, 10.7, 11.0], "r²SCAN+rVV10": [9.1, 9.7, 10.2], "optB88-vdW": [11.0, 11.3, 11.5], "RPBE": [8.9, 9.6, 10.1], "range": [2.1, 1.7, 1.4], "range_without_RPBE": [1.9, 1.6, 1.3]}}}, "in_rev-vdW-DF2": {"apart": {"Al(Me-amd)(CH3)*": "Al to 1 Al; N to 1 Al (×2); C to 1 Al", "Al(CH3)*": "Al to 4 Al and 1 Ru; C to 1 Al", "Me-amd*": "N to 1 Al (×2)"}, "along_the_path": {"before": {"eV_against_the_top_on_the_structures_mesh": -0.41, "parting_Al1–N10_Å": 2.1, "bonded": "Al to 4 Al and 1 Ru; N to 1 Al (×2)"}, "top": {"eV_against_the_top_on_the_structures_mesh": 0.0, "parting_Al1–N10_Å": 2.94, "bonded": "Al to 2 Al; N to 1 Al (×2)"}, "after": {"eV_against_the_top_on_the_structures_mesh": 0.0, "parting_Al1–N10_Å": 3.21, "bonded": "Al to 2 Al; N to 1 Al (×2)"}}, "at_the_top": {"bonds_to_the_slab_Å": {"Al1–Al(s)": [2.61, 2.71], "N10–Al(s)": [1.99], "N16–Al(s)": [1.99]}, "own_bonds_Å": {"Al1–C2": 2.0, "C6–N10": 1.47, "N10–C11": 1.35, "C11–C12": 1.51, "C11–N16": 1.34, "N16–C17": 1.46}, "bader_charge_e": -1.32, "bader_charges_e": {"Al1": 0.44, "C2": -0.71, "C6": 0.32, "N10": -1.35, "C11": 0.98, "C12": 0.01, "N16": -1.35, "C17": 0.32}, "work_function_eV": {"clean": 3.36, "with_it": 3.05}, "largest_move_of_a_slab_atom_Å": 0.2, "wavenumbers_cm-1": "44i 48 66 79 80 107 131 132 145 163 169 204 210 222 233 245 294 359 431 522 554 565 565 594 615 814 961 1003 1027 1079 1088 1104 1133 1136 1148 1343 1361 1370 1395 1396 1405 1414 1430 1438 1441 1444 1461 1491 2891 2894 2910 2953 2955 2955 2981 2983 2985 2992 3023 3051", "structure_Å": "Al1 0.00 0.00 2.35; C2 -0.19 -0.06 4.33; H3 0.64 -0.67 4.72; H4 -0.10 0.94 4.81; H5 -1.12 -0.53 4.67; C6 -1.10 3.46 2.95; H7 -1.73 4.36 3.01; H8 -0.15 3.75 2.47; H9 -0.85 3.13 3.97; N10 -1.70 2.39 2.15; C11 -2.61 1.60 2.76; C12 -3.13 1.97 4.12; H13 -4.16 1.61 4.25; H14 -2.52 1.54 4.93; H15 -3.13 3.06 4.25; N16 -3.07 0.50 2.14; C17 -3.87 -0.44 2.94; H18 -4.94 -0.15 2.99; H19 -3.48 -0.56 3.96; H20 -3.82 -1.42 2.45; Al(s) -0.59 -1.45 0.14; Al(s) 1.04 0.96 0.15; Al(s) -1.48 2.58 0.18; Al(s) -3.07 0.20 0.18"}}, "run_times": ["a search for a fragment's poses with the learned potential PET-MAD (104 atoms): 969 s on 16 vCPUs (AMD EPYC).", "a search for a step's saddles with the learned potential PET-MAD (104 atoms): 1,613 s on 16 vCPUs (Intel Xeon).", "rev-vdW-DF2 search for a saddle and its ends in our DFT code, with the learned potential PET-MAD choosing the steps, 2 runs (104 atoms): 238 to 2,124 s each on 16 vCPUs (Intel Xeon).", "rev-vdW-DF2 relaxation of a slab in our DFT code (84 atoms): 28 s on 16 vCPUs (AMD EPYC).", "rev-vdW-DF2 single point on a slab in our DFT code, with a search for lower electronic states, 3 runs (84 to 104 atoms): 16 to 248 s each on 16 vCPUs (AMD EPYC).", "r²SCAN+rVV10 single point on a slab in our DFT code, with a search for lower electronic states, 2 runs (84 to 104 atoms): 105 to 339 s each on 16 vCPUs (AMD EPYC, Intel Xeon).", "optB88-vdW single point on a slab in our DFT code, with a search for lower electronic states, 2 runs (84 to 104 atoms): 30 to 109 s each on 16 vCPUs (AMD EPYC, Intel Xeon).", "RPBE single point on a slab in our DFT code, with a search for lower electronic states, 2 runs (84 to 104 atoms): 25 to 35 s each on 16 vCPUs (AMD EPYC).", "searches for saddles and their ends with a learned potential, and not DFT (104 atoms): 26 s on one shared H100.", "rev-vdW-DF2 force constants of an adsorbate by finite differences in our DFT code, 4 runs (104 atoms): 478 to 1,505 s each on 16 vCPUs (AMD EPYC, Intel Xeon)."]}